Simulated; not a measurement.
{"formula": "MoGa2", "space_group": "Cmcm", "property": "plasma frequency and Fermi velocity", "method": {"name": "r²SCAN", "program": "The DFT code and BoltzTraP2 26.3.1", "known_error": "In our tests on 28 metals, its plasma frequencies missed the measured ones by 13% in the median and were mostly too high, most of all in the magnets Fe and FeSn, at 1.7 and 2.6 times the measured."}, "notes": ["BoltzTraP2 interpolated the bands from 2651 irreducible k-points. The sums over the Fermi surface are at 300 K, without spin–orbit coupling. The plasma frequency is Drude's, unscreened. All electrons are taken to have one mean free path λ, which isn't calculated. Correlations that make electrons heavier are left out."], "structure": {"cell": {"a": 3.623, "b": 13.702, "c": 3.647}, "sites": [["Mo", "4c", 0, 0.0998, 0.25], ["Ga", "4c", 0, 0.4345, 0.25], ["Ga", "4c", 0, 0.7481, 0.25]], "relaxed_in": "r²SCAN", "starting_structure": "a calculated one from the Alexandria database"}, "values": {"plasma_frequency_eV": 2.3, "rms_fermi_velocity_1e5_m_per_s": 3.31, "resistivity_times_mean_free_path_1e-16_ohm_m2": 33.6, "lowest_plasma_frequency_eV": 2.08, "highest_plasma_frequency_eV": 2.63, "resistivity_times_mean_free_path_along_best_axis_1e-16_ohm_m2": 24.8, "resistivity_times_mean_free_path_along_worst_axis_1e-16_ohm_m2": 42.8}, "ground_state": {"method": "r²SCAN", "program": "dft", "energy_above_hull_meV_per_atom": 0, "magnetic_order": "none"}, "notes_on_the_results": {"notes": ["The plasma frequency is 2.63 eV along a, 2.16 along c and 2.08 along b, with a root mean square of 2.30. On their own k-mesh, these sums have 0.28 states per eV and atom at the Fermi level.", "The resistivity times λ is 24.8 × 10⁻¹⁶ Ω m² along a, 38.8 along c and 42.8 along b, with a harmonic mean of 33.6."]}, "run_times": {"this_property": ["r²SCAN single point with band energies, 4 runs (6 atoms, 540 k-points): from 12 s (bands at 152 k-points) to 19 s (bands at 320 k-points) on 4 vCPUs (AMD EPYC), summing to 66 s.", "r²SCAN single point with band energies, 3 runs (6 atoms, 540 k-points): from 6 s (bands at 384 k-points) to 18 s (bands at 2,651 k-points) on 16 vCPUs (AMD EPYC), summing to 35 s.", "BoltzTraP2, band interpolation and Boltzmann transport, 4 runs (6 atoms, 4 bands): from 3 s (384 irreducible k-points) to 41 s (2,651 irreducible k-points) on 4 vCPUs (Intel Xeon), summing to 55 s.", "Together these used 17 vCPU-minutes."]}}